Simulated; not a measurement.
{"formula": "Ce2GaNbN5", "space_group": "Cmc2_1", "property": "magnetic ground state among collinear orders", "method": {"name": "r²SCAN", "program": "dft", "known_error": "On compounds of Ce, Yb and the actinides in our tests, it told rightly whether a magnet has a net moment or is an antiferromagnet in 29 of 41, and gave moments to 30 of 43 that have no magnetic order. Its competing phases and elements may have used any of our builds. Put on one zero, their energies agreed within 0.13 meV per atom in nine of ten, but about one magnetic run in fifty ended in another state."}, "notes": ["The moments are spins alone, and a site's is that within a sphere whose radius is about 0.4 of its atom's shortest bond.", "A label such as Ce1 counts that element's sites, in the structure's order.", "r²SCAN leaves the 4f electron of trivalent Ce at the Fermi level, which can make an insulator a metal. A partly filled 4f shell has several states in r²SCAN, and a calculation can end in one that is up to 0.1 eV per atom above the lowest.", "The moment on Ce is the spin alone, without the orbital moment, which opposes the spin and is usually larger."], "caution": "Some of these results are doubtful; see the notes after them.", "structure": {"cell": {"a": 3.267, "b": 13.656, "c": 10.175}, "sites": [["Ce", "4a", 0, 0.1185, 0], ["Ce", "4a", 0, 0.1314, 0.4203], ["Ga", "4a", 0, 0.4877, 0.2264], ["Nb", "4a", 0, 0.2187, 0.7017], ["N", "4a", 0, 0.0596, 0.6558], ["N", "4a", 0, 0.2846, 0.0598], ["N", "4a", 0, 0.2971, 0.3392], ["N", "4a", 0, 0.3626, 0.6966], ["N", "4a", 0, 0.4974, 0.9178]], "relaxed_in": "r²SCAN", "starting_structure": "a calculated one from the Alexandria database"}, "values": {"magnetic_order": "antiferromagnetic", "kind_of_order_is_decided_in_this_method": false, "net_moment_μB_per_formula_unit": 0.0, "site_moments_μB": {"Ce1": [0.35, -0.35]}, "list_of_orders": [{"order": "spins opposed in none of the Ce1–Ce1 pairs at 3.27 Å, all at 6.02 Å, all at 6.44 Å and none at 7.01 Å", "energy_meV_per_magnetic_atom": -5.2}, {"order": "the ground state's order (spins opposed in half of the Ce1–Ce1 pairs at 3.27 Å, none at 6.02 Å, 3/4 at 6.44 Å and 3/4 at 7.01 Å)", "energy_meV_per_magnetic_atom": -4.9}, {"order": "parallel spins on Ce1 with the smaller Ce1 opposed", "energy_meV_per_magnetic_atom": -2.9}, {"order": "spins opposed in none of the Ce1–Ce1 pairs at 3.27 Å, half at 6.02 Å, half at 6.44 Å and none at 7.01 Å", "energy_meV_per_magnetic_atom": -2.4}, {"order": "parallel spins", "energy_meV_per_magnetic_atom": 0}, {"order": "spins opposed in all of the Ce1–Ce1 pairs at 3.27 Å, all at 6.02 Å, half at 6.44 Å and half at 7.01 Å", "energy_meV_per_magnetic_atom": 1.0}]}, "ground_state": {"method": "r²SCAN", "program": "dft", "energy_above_hull_meV_per_atom": 71}, "notes_on_the_results": {"notes": ["By their coarse meshes of k-points, the list's energies can be several meV off.", "The magnetic order is undecided, since the lowest states are too close to rank with confidence. One of them has a net moment of 0.3 μB per formula unit, and the values are for another. Spins are opposed in half of the Ce1–Ce1 pairs at 3.27 Å. DFT often gives a metal weak moments that the real one lacks, so this one's may not be real.", "This is the lowest state found from 11 collinear starts. The list's distances and energies, per magnetic atom, are from rougher runs with fewer k-points, on the structure to which parallel spins first relaxed. With the two compared states relaxed and with the full k-points, this state lies 1.1 meV per magnetic atom below parallel spins. The order that is lowest in the list ends 8.1 meV per magnetic atom above this one. It seems to lack the change of structure that this one has. So that difference may be no coupling of the spins, and the pattern of the opposed spins is in doubt. The list leaves out further states, from −2.1 up. The atoms that count as magnetic here are half of the Ce.", "Parallel spins gain 7.0 meV per magnetic atom by a distortion that changes the crystal's symmetry, to which an opposed order led, and the comparison allows for that. Much of that gain may come from another filling of the f orbitals, and not from the atoms' moves."]}}